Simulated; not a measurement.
{"formula": "BaFe12O19", "space_group": "P6_3/mmc", "property": "a calculation that gave no result", "of": "the optical frequencies, with the atoms that move in each", "method": {"name": "lattice dynamics at Γ, starting from the crystal as relaxed in LAK", "program": "VASP 6.6.1", "in_general": "The harmonic frequencies at the zone centre of the primitive cell are calculated in the ground state's own method and magnetic order, for a metal or an insulator. They leave out the longitudinal shift, anharmonicity and the rest of the zone, so they can't show that a crystal is stable. Against 15 or more crystals' measurements, r²SCAN's and HSE06's highest frequency was typically 2 or 3% off, more if soft. Our DFT code gives the force constants, or VASP the forces on displaced atoms, from which our own scripts take them. The scripts impose the crystal's symmetry and the acoustic sum rule, and find the modes."}, "notes": ["Its times may leave out other runs that it had begun."], "structure": {"cell": {"a": 5.933, "c": 23.346}, "sites": [["Ba", "2c", "1/3", "2/3", 0.25], ["Fe", "2a", 0, 0, 0], ["Fe", "2b", 0, 0, 0.25], ["Fe", "4f", "1/3", "2/3", 0.527], ["Fe", "4f", "1/3", "2/3", 0.6901], ["Fe", "12k", 0.1689, 0.3378, 0.1082], ["O", "4e", 0, 0, 0.1505], ["O", "4f", "1/3", "2/3", 0.0549], ["O", "6h", 0.8183, 0.6366, 0.25], ["O", "12k", 0.1571, 0.3142, 0.5518], ["O", "12k", 0.4983, -0.0034, 0.1493]], "relaxed_in": "LAK", "starting_structure": "a measured one from the Crystallography Open Database"}, "notes_on_the_results": {"notes": ["It was stopped before it finished."]}, "run_times": {"this_calculation": ["VASP, LAK forces in one displaced cell for Γ phonons, 10 runs (64 atoms, 50 k-points, spin-polarised): 93 min to 3.6 h each on 16 vCPUs, summing to 27 h.", "VASP, LAK forces in one displaced cell for Γ phonons, unfinished (64 atoms, 50 k-points, spin-polarised): 4.0 h on 16 vCPUs (AMD EPYC).", "Together these used 491 vCPU-hours."]}}